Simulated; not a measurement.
{"formula": "K2Mo2O7", "space_group": "P-1", "property": "infrared spectrum", "method": {"name": "r²SCAN, from the harmonic vibrations at Γ and the Born charges", "program": "dft", "known_error": "In our tests of r²SCAN on 200 measured infrared and Raman lines of 41 crystals, half of the frequencies were within 1.6% and nine in ten within 7%, soft ones worst, but no intensity was compared with a measurement."}, "notes": ["By symmetry, the optical modes are 33Ag, seen in Raman spectra alone; and 30Au, seen in infrared spectra alone.", "Only a few kinds of bond are examined in naming a mode's motion, so it may also stretch others.", "The lines are at their harmonic, transverse frequencies. Stability away from Γ wasn't calculated. Intensities are areas, averaged over directions and for a mole of the formula as it's written. A relative one has the largest as 100, and is null where symmetry forbids the line. Only the main shares of the kinetic energy are given.", "The remaining notes are on the crystal's structure and ground state.", "In a wide-gap oxide of Ti, V, Nb, Ta, Mo or W, the gap in r²SCAN is typically 0 to 15% below the measured edge of absorption, by our tests."], "values": {"infrared_active_lines": 30, "strongest_line_cm-1": 669, "its_intensity_km_per_mol": 2287, "total_intensity_km_per_mol": 7113, "highest_polar_longitudinal_frequency_cm-1": 957, "lines": [{"frequency_cm-1": 46, "symmetry": "Ag", "relative_intensity": null, "raman_active": true, "kinetic_energy": "K 41%, O 38%, Mo 22%"}, {"frequency_cm-1": 73, "symmetry": "Au", "relative_intensity": 2, "raman_active": false, "kinetic_energy": "K 57%, O 28%"}, {"frequency_cm-1": 74, "symmetry": "Ag", "relative_intensity": null, "raman_active": true, "kinetic_energy": "K 45%, Mo 33%, O 22%"}, {"frequency_cm-1": 76, "symmetry": "Ag", "relative_intensity": null, "raman_active": true, "kinetic_energy": "K 55%, Mo 25%, O 20%"}, {"frequency_cm-1": 81, "symmetry": "Au", "relative_intensity": 3, "raman_active": false, "kinetic_energy": "K 49%, O 32%, Mo 19%"}, {"frequency_cm-1": 84, "symmetry": "Ag", "relative_intensity": null, "raman_active": true, "kinetic_energy": "O 49%, Mo 43%"}, {"frequency_cm-1": 86, "symmetry": "Au", "relative_intensity": 1, "raman_active": false, "kinetic_energy": "K 42%, O 33%, Mo 25%"}, {"frequency_cm-1": 103, "symmetry": "Au", "relative_intensity": 6, "raman_active": false, "kinetic_energy": "K 57%, O 32%"}, {"frequency_cm-1": 103, "symmetry": "Ag", "relative_intensity": null, "raman_active": true, "kinetic_energy": "K 60%, Mo 22%, O 18%"}, {"frequency_cm-1": 106, "symmetry": "Au", "relative_intensity": 2, "raman_active": false, "kinetic_energy": "K 51%, O 24%, Mo 24%"}, {"frequency_cm-1": 106, "symmetry": "Ag", "relative_intensity": null, "raman_active": true, "kinetic_energy": "K 74%, Mo 17%"}, {"frequency_cm-1": 112, "symmetry": "Ag", "relative_intensity": null, "raman_active": true, "kinetic_energy": "Mo 40%, O 30%, K 30%"}, {"frequency_cm-1": 118, "symmetry": "Au", "relative_intensity": 1, "raman_active": false, "kinetic_energy": "K 54%, O 31%, Mo 15%"}, {"frequency_cm-1": 128, "symmetry": "Au", "relative_intensity": 0, "raman_active": false, "kinetic_energy": "O 47%, K 32%, Mo 22%"}, {"frequency_cm-1": 130, "symmetry": "Ag", "relative_intensity": null, "raman_active": true, "kinetic_energy": "K 75%"}, {"frequency_cm-1": 133, "symmetry": "Au", "relative_intensity": 1, "raman_active": false, "kinetic_energy": "K 70%, O 15%"}, {"frequency_cm-1": 133, "symmetry": "Ag", "relative_intensity": null, "raman_active": true, "kinetic_energy": "O 45%, Mo 28%, K 27%"}, {"frequency_cm-1": 144, "symmetry": "Ag", "relative_intensity": null, "raman_active": true, "kinetic_energy": "K 62%, Mo 19%, O 19%"}, {"frequency_cm-1": 152, "symmetry": "Ag", "relative_intensity": null, "raman_active": true, "kinetic_energy": "K 37%, O 32%, Mo 31%"}, {"frequency_cm-1": 152, "symmetry": "Au", "relative_intensity": 1, "raman_active": false, "kinetic_energy": "O 47%, K 36%, Mo 17%"}, {"frequency_cm-1": 167, "symmetry": "Au", "relative_intensity": 10, "raman_active": false, "kinetic_energy": "O 75%, Mo 15%", "motion": "bends Mo₂O₇ groups"}, {"frequency_cm-1": 177, "symmetry": "Ag", "relative_intensity": null, "raman_active": true, "kinetic_energy": "O 56%, Mo 30%"}, {"frequency_cm-1": 184, "symmetry": "Ag", "relative_intensity": null, "raman_active": true, "kinetic_energy": "O 58%, Mo 35%"}, {"frequency_cm-1": 196, "symmetry": "Au", "relative_intensity": 5, "raman_active": false, "kinetic_energy": "K 53%, O 30%, Mo 17%"}, {"frequency_cm-1": 196, "symmetry": "Ag", "relative_intensity": null, "raman_active": true, "kinetic_energy": "O 50%, K 31%, Mo 19%"}, {"frequency_cm-1": 204, "symmetry": "Ag", "relative_intensity": null, "raman_active": true, "kinetic_energy": "O 77%", "motion": "bends Mo₂O₇ groups"}, {"frequency_cm-1": 205, "symmetry": "Au", "relative_intensity": 6, "raman_active": false, "kinetic_energy": "O 64%, Mo 26%", "motion": "bends Mo₂O₇ groups"}, {"frequency_cm-1": 221, "symmetry": "Au", "relative_intensity": 1, "raman_active": false, "kinetic_energy": "O 67%, Mo 24%", "motion": "bends Mo₂O₇ groups"}, {"frequency_cm-1": 227, "symmetry": "Ag", "relative_intensity": null, "raman_active": true, "kinetic_energy": "O 78%", "motion": "bends Mo₂O₇ groups"}, {"frequency_cm-1": 232, "symmetry": "Au", "relative_intensity": 0, "raman_active": false, "kinetic_energy": "O 82%, Mo 16%", "motion": "bends Mo₂O₇ groups"}, {"frequency_cm-1": 239, "symmetry": "Au", "relative_intensity": 6, "raman_active": false, "kinetic_energy": "O 87%", "motion": "bends Mo₂O₇ groups"}, {"frequency_cm-1": 242, "symmetry": "Ag", "relative_intensity": null, "raman_active": true, "kinetic_energy": "O 86%"}, {"frequency_cm-1": 292, "symmetry": "Ag", "relative_intensity": null, "raman_active": true, "kinetic_energy": "O 78%, Mo 21%", "motion": "bends Mo₂O₇ groups"}, {"frequency_cm-1": 317, "symmetry": "Ag", "relative_intensity": null, "raman_active": true, "kinetic_energy": "O 91%", "motion": "bends Mo₂O₇ groups"}, {"frequency_cm-1": 319, "symmetry": "Au", "relative_intensity": 4, "raman_active": false, "kinetic_energy": "O 87%", "motion": "bends Mo₂O₇ groups"}, {"frequency_cm-1": 323, "symmetry": "Au", "relative_intensity": 4, "raman_active": false, "kinetic_energy": "O 87%", "motion": "bends Mo₂O₇ groups"}, {"frequency_cm-1": 334, "symmetry": "Au", "relative_intensity": 0, "raman_active": false, "kinetic_energy": "O 95%", "motion": "bends Mo₂O₇ groups"}, {"frequency_cm-1": 337, "symmetry": "Ag", "relative_intensity": null, "raman_active": true, "kinetic_energy": "O 88%", "motion": "bends Mo₂O₇ groups"}, {"frequency_cm-1": 351, "symmetry": "Ag", "relative_intensity": null, "raman_active": true, "kinetic_energy": "O 86%", "motion": "bends Mo₂O₇ groups"}, {"frequency_cm-1": 355, "symmetry": "Au", "relative_intensity": 6, "raman_active": false, "kinetic_energy": "O 87%", "motion": "bends Mo₂O₇ groups"}, {"frequency_cm-1": 367, "symmetry": "Ag", "relative_intensity": null, "raman_active": true, "kinetic_energy": "O 88%", "motion": "bends Mo₂O₇ groups"}, {"frequency_cm-1": 374, "symmetry": "Au", "relative_intensity": 3, "raman_active": false, "kinetic_energy": "O 93%", "motion": "bends Mo₂O₇ groups"}, {"frequency_cm-1": 378, "symmetry": "Ag", "relative_intensity": null, "raman_active": true, "kinetic_energy": "O 92%", "motion": "bends Mo₂O₇ groups"}, {"frequency_cm-1": 397, "symmetry": "Au", "relative_intensity": 3, "raman_active": false, "kinetic_energy": "O 94%", "motion": "bends Mo₂O₇ groups"}, {"frequency_cm-1": 408, "symmetry": "Ag", "relative_intensity": null, "raman_active": true, "kinetic_energy": "O 96%", "motion": "bends Mo₂O₇ groups"}, {"frequency_cm-1": 410, "symmetry": "Au", "relative_intensity": 0, "raman_active": false, "kinetic_energy": "O 97%", "motion": "bends Mo₂O₇ groups"}, {"frequency_cm-1": 438, "symmetry": "Ag", "relative_intensity": null, "raman_active": true, "kinetic_energy": "O 93%", "motion": "bends Mo₂O₇ groups"}, {"frequency_cm-1": 467, "symmetry": "Ag", "relative_intensity": null, "raman_active": true, "kinetic_energy": "O 90%"}, {"frequency_cm-1": 481, "symmetry": "Au", "relative_intensity": 10, "raman_active": false, "kinetic_energy": "O 76%, Mo 24%", "motion": "stretches Mo–O"}, {"frequency_cm-1": 669, "symmetry": "Au", "relative_intensity": 100, "raman_active": false, "kinetic_energy": "O 83%, Mo 17%", "motion": "stretches Mo–O antisymmetrically"}, {"frequency_cm-1": 714, "symmetry": "Ag", "relative_intensity": null, "raman_active": true, "kinetic_energy": "O 85%, Mo 15%", "motion": "stretches Mo–O antisymmetrically"}, {"frequency_cm-1": 732, "symmetry": "Ag", "relative_intensity": null, "raman_active": true, "kinetic_energy": "O 84%, Mo 16%", "motion": "stretches Mo–O"}, {"frequency_cm-1": 792, "symmetry": "Au", "relative_intensity": 2, "raman_active": false, "kinetic_energy": "O 85%, Mo 15%", "motion": "stretches Mo–O antisymmetrically"}, {"frequency_cm-1": 833, "symmetry": "Au", "relative_intensity": 73, "raman_active": false, "kinetic_energy": "O 84%, Mo 16%", "motion": "stretches Mo–O antisymmetrically"}, {"frequency_cm-1": 855, "symmetry": "Ag", "relative_intensity": null, "raman_active": true, "kinetic_energy": "O 82%, Mo 18%", "motion": "stretches Mo–O antisymmetrically"}, {"frequency_cm-1": 867, "symmetry": "Ag", "relative_intensity": null, "raman_active": true, "kinetic_energy": "O 79%, Mo 21%", "motion": "stretches Mo–O antisymmetrically"}, {"frequency_cm-1": 873, "symmetry": "Au", "relative_intensity": 28, "raman_active": false, "kinetic_energy": "O 81%, Mo 19%", "motion": "stretches Mo–O antisymmetrically"}, {"frequency_cm-1": 882, "symmetry": "Ag", "relative_intensity": null, "raman_active": true, "kinetic_energy": "O 81%, Mo 19%", "motion": "stretches Mo–O antisymmetrically"}, {"frequency_cm-1": 884, "symmetry": "Au", "relative_intensity": 22, "raman_active": false, "kinetic_energy": "O 81%, Mo 19%", "motion": "stretches Mo–O antisymmetrically"}, {"frequency_cm-1": 921, "symmetry": "Au", "relative_intensity": 5, "raman_active": false, "kinetic_energy": "O 93%", "motion": "stretches Mo–O"}, {"frequency_cm-1": 926, "symmetry": "Ag", "relative_intensity": null, "raman_active": true, "kinetic_energy": "O 94%", "motion": "stretches Mo–O"}, {"frequency_cm-1": 945, "symmetry": "Au", "relative_intensity": 4, "raman_active": false, "kinetic_energy": "O 94%", "motion": "stretches Mo–O symmetrically"}, {"frequency_cm-1": 949, "symmetry": "Ag", "relative_intensity": null, "raman_active": true, "kinetic_energy": "O 91%", "motion": "stretches Mo–O"}]}, "structure": {"cell": {"a": 6.979, "b": 7.244, "c": 7.56, "alpha": 82.08, "beta": 68.34, "gamma": 85.66}, "sites": [["K", "2i", 0.1943, 0.3374, 0.3445], ["K", "2i", 0.2612, 0.8805, 0.0641], ["Mo", "2i", 0.2531, 0.4121, 0.8074], ["Mo", "2i", 0.3269, 0.8497, 0.5535], ["O", "2i", 0.0109, 0.5901, 0.1492], ["O", "2i", 0.1183, 0.9608, 0.7107], ["O", "2i", 0.2136, 0.708, 0.4531], ["O", "2i", 0.3232, 0.2703, 0.9814], ["O", "2i", 0.3511, 0.6494, 0.7665], ["O", "2i", 0.3789, 0.3142, 0.593], ["O", "2i", 0.4431, 0.0312, 0.3579]], "relaxed_in": "r²SCAN", "starting_structure": "a measured one from the Crystallography Open Database"}, "ground_state": {"method": "r²SCAN", "program": "dft", "energy_above_hull_meV_per_atom": 0, "magnetic_order": "none"}, "notes_on_the_results": {"notes": ["The Born charges, as means over directions and each element's atoms, are 1.32 for K, 4.52 for Mo and −1.67 for O. A line's dipole needn't follow from the mean Born charges, since their principal values run from 1.07 to 1.61 for K, from 2.95 to 6.99 for Mo and from −4.46 to −0.62 for O."]}, "run_times": {"this_property": ["r²SCAN DFPT Γ-point phonons, permittivity and Born charges with their ground state (22 atoms, 36 k-points, further k-points of its own for the field's response): 40 s on 16 vCPUs (AMD EPYC)."]}}